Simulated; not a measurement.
{"material": "amorphous Ta₈₀Hf₂₀ oxide", "family": "amorphous high-κ oxides", "design": {"base": "Ta", "second": "Hf", "second_percent": 20, "third": null, "third_percent": 0, "fourth": null, "fourth_percent": 0, "nitrogen": 0}, "nominal_atomic_percent": {"Hf": 5.88, "O": 70.59, "Ta": 23.53}, "method": "One cell of this glass, which learned potentials quenched from the melt and DFT then relaxed. One cell's values scatter about the glass's. Springs kept the hot anions from pairing. So fast a quench leaves more disorder than a real glass has, and the composition may really crystallise or unmix. VASP then calculated the cells in r²SCAN+rVV10 at one k-point, without spin. A cell counts as relaxed if no force is over 0.15 eV/Å. A learned potential proposes how the ions follow a strain or a field, and directions in which it slides are pinned. That can leave one cell's modulus a fifth too high. The moduli are Voigt's averages, an upper bound. Neighbours are counted within 1.32 times the cation's usual distance to its three nearest anions, and their means are over the cations. The mean bond length averages each kind of bond's median. The formation energy is from the elements' crystals and molecules, whose runs had their own cutoff and k-meshes, with no correction. The electrons' responses are plain r²SCAN's. The spectrum is of independent electrons on a finer mesh, with the empty bands raised by HSE06's shift. Tauc's line is fitted where α is 30,000 to 200,000 per cm, and no gap is given where it ends well below the cells' lowest transitions. The index is at 633 nm, from ε∞ in a finite field, with that spectrum's dispersion.", "check_against_measurements": {"summary": "Against measurements on dense films and bulk glasses of oxides and oxynitrides, this method's mean error, and its root-mean-square error in a change, were: density 1% low and 5% (45 cases); Young's modulus 18% low and 21% (29 cases); index 1% high and 3% (34 cases); dielectric constant κ 3% low and 37% (76 cases); Tauc gap 13% low and 23% (31 cases, and 1 with no value). Over amorphous materials of all sorts, they were 1% high and 2% for 50 bond lengths, and 1% high and 13% for 53 coordination numbers. No formation energy or thermal conductivity was compared.", "properties": {"density": {"bar": "met", "least_change_taken_as_resolved": "12%"}, "Young's modulus": {"bar": "missed, with an error in a change of 21% (23% among films), against a bar of 11% and 64% for predicting no change", "least_change_taken_as_resolved": "26%"}, "refractive index": {"bar": "missed, with an error in a change of 4.1% among films, against a bar of 3.5% and 19% for predicting no change", "least_change_taken_as_resolved": "7%"}, "dielectric constant κ": {"bar": "missed, with an error in a change of 37% (45% among films), against a bar of 15% and 90% for predicting no change", "least_change_taken_as_resolved": "57%"}, "Tauc gap": {"bar": "missed, with an error in a change of 23%, against a bar of 9% and 39% for predicting no change", "least_change_taken_as_resolved": "26%"}, "mean bond length": {"bar": "missed, with an error in a change of 2.7% among films, against a bar of 2% and 22% for predicting no change", "least_change_taken_as_resolved": "4%"}, "mean coordination number": {"bar": "missed, with an error in a change of 13% (15% among films), against a bar of 10% and 69% for predicting no change", "least_change_taken_as_resolved": "17%"}}}, "atoms_in_the_cell": {"Hf": 6, "O": 72, "Ta": 24}, "density_g_per_cm3": 7.657, "youngs_modulus_gpa": 108.983, "mean_coordination": 5.633, "mean_bond_length_angstrom": 1.988, "formation_energy_ev_per_atom": -3.142, "static_dielectric_constant": 16.985, "refractive_index": 2.075, "tauc_gap_ev": 4.746, "bulk_modulus_gpa": 82.299, "shear_modulus_gpa": 42.595, "electronic_dielectric_constant": 4.141, "hse06_gap_between_levels_at_gamma_ev": 4.821, "failures": [], "structure_from_the_learned_potential": {"cubic_cell_side_angstrom": 11.257, "positions_angstrom": {"Hf": [[1.844, 4.393, 9.934], [8.347, 11.145, 6.459], [6.088, 2.361, 5.603], [11.125, 2.071, 7.325], [5.751, 4.146, 2.709], [5.109, 8.315, 6.041]], "O": [[6.549, 0.249, 5.381], [3.969, 5.05, 9.529], [3.062, 4.723, 6.557], [0.324, 5.634, 10.564], [6.29, 8.968, 4.413], [8.679, 9.223, 6.76], [9.328, 6.899, 2.042], [4.312, 9.678, 10.948], [3.899, 5.114, 2.782], [11.084, 10.0, 2.891], [0.5, 2.918, 10.778], [3.849, 10.86, 2.719], [0.534, 10.449, 10.423], [1.815, 1.776, 6.441], [2.64, 1.22, 0.855], [7.708, 0.48, 8.236], [3.744, 7.573, 7.323], [7.387, 3.468, 9.875], [5.806, 4.734, 0.723], [1.833, 5.914, 8.459], [9.17, 10.329, 1.079], [5.808, 9.778, 1.902], [6.83, 3.832, 6.828], [4.006, 6.938, 4.857], [2.555, 2.471, 9.582], [5.078, 2.592, 9.855], [0.244, 3.551, 2.062], [0.143, 0.754, 0.963], [7.119, 5.475, 3.364], [0.509, 0.83, 8.75], [1.854, 9.585, 1.267], [7.164, 0.309, 2.78], [4.447, 1.568, 7.039], [11.096, 8.944, 7.988], [4.997, 3.973, 4.742], [2.749, 6.825, 10.994], [9.562, 4.74, 0.554], [6.003, 9.141, 7.666], [5.017, 7.62, 9.698], [9.07, 10.981, 4.352], [2.721, 0.083, 9.62], [10.638, 1.721, 4.037], [4.764, 2.479, 2.037], [8.269, 1.955, 5.584], [9.996, 4.598, 3.828], [5.24, 11.21, 9.184], [2.124, 2.582, 3.561], [11.082, 9.101, 5.394], [9.526, 1.718, 10.755], [0.235, 6.559, 6.464], [2.279, 8.661, 9.254], [11.225, 3.63, 5.894], [2.632, 4.369, 0.593], [3.83, 7.638, 1.971], [1.671, 0.004, 4.48], [1.579, 4.995, 4.552], [8.986, 2.342, 2.09], [7.149, 9.392, 10.683], [7.138, 0.821, 11.095], [8.991, 6.403, 7.478], [6.56, 5.702, 9.072], [6.879, 2.693, 3.718], [0.708, 3.79, 8.215], [2.352, 10.505, 7.129], [0.96, 6.375, 1.944], [4.225, 10.07, 5.288], [10.776, 8.245, 0.249], [10.415, 0.329, 6.415], [6.361, 6.652, 6.291], [9.391, 2.514, 8.209], [9.177, 7.228, 4.955], [4.363, 1.248, 4.46]], "Ta": [[1.163, 4.994, 6.77], [4.048, 1.347, 8.911], [8.873, 6.039, 3.59], [8.498, 1.492, 3.716], [3.709, 9.389, 1.376], [10.765, 6.451, 0.723], [11.148, 10.063, 1.009], [5.699, 9.367, 9.512], [1.218, 10.038, 8.616], [8.19, 1.847, 9.491], [7.296, 5.576, 7.384], [3.52, 5.212, 4.766], [0.374, 3.376, 3.932], [2.748, 6.035, 1.391], [3.33, 1.519, 2.56], [5.666, 4.381, 10.183], [3.3, 7.067, 9.032], [7.351, 10.643, 0.929], [10.199, 3.029, 0.772], [11.06, 10.749, 4.614], [2.965, 0.49, 5.799], [10.034, 7.911, 6.632], [1.309, 1.127, 10.626], [5.614, 10.566, 3.88]]}}, "structure_relaxed_by_dft": {"cubic_cell_side_angstrom": 11.25, "positions_angstrom": {"Hf": [[1.839, 4.406, 9.931], [8.338, 11.139, 6.458], [6.089, 2.364, 5.605], [11.109, 2.08, 7.321], [5.735, 4.13, 2.703], [5.111, 8.302, 6.029]], "O": [[6.564, 0.265, 5.355], [3.962, 5.06, 9.513], [3.083, 4.745, 6.568], [0.289, 5.619, 10.537], [6.306, 8.955, 4.417], [8.675, 9.223, 6.781], [9.32, 6.912, 2.043], [4.32, 9.691, 10.937], [3.889, 5.103, 2.785], [11.077, 10.009, 2.889], [0.497, 2.924, 10.759], [3.849, 10.836, 2.721], [0.534, 10.456, 10.423], [1.825, 1.778, 6.45], [2.639, 1.195, 0.857], [7.689, 0.501, 8.223], [3.727, 7.597, 7.306], [7.412, 3.511, 9.909], [5.777, 4.738, 0.728], [1.812, 5.918, 8.454], [9.163, 10.347, 1.071], [5.805, 9.759, 1.899], [6.829, 3.814, 6.846], [4.01, 6.944, 4.838], [2.572, 2.479, 9.597], [5.108, 2.6, 9.777], [0.251, 3.506, 2.064], [0.128, 0.777, 0.963], [7.116, 5.448, 3.364], [0.515, 0.836, 8.741], [1.846, 9.585, 1.264], [7.149, 0.297, 2.778], [4.461, 1.56, 7.001], [11.092, 8.925, 7.999], [4.995, 3.954, 4.74], [2.702, 6.797, 10.973], [9.557, 4.718, 0.59], [5.999, 9.137, 7.653], [5.011, 7.617, 9.691], [9.058, 10.958, 4.36], [2.724, 0.083, 9.612], [10.641, 1.701, 4.055], [4.77, 2.461, 2.03], [8.281, 1.96, 5.594], [10.001, 4.598, 3.823], [5.241, 11.215, 9.158], [2.137, 2.588, 3.573], [11.068, 9.097, 5.395], [9.513, 1.691, 10.736], [0.241, 6.56, 6.446], [2.291, 8.672, 9.256], [11.21, 3.628, 5.899], [2.627, 4.345, 0.602], [3.826, 7.619, 1.954], [1.68, 0.015, 4.458], [1.583, 4.981, 4.553], [8.99, 2.309, 2.095], [7.158, 9.385, 10.665], [7.111, 0.836, 11.087], [8.999, 6.409, 7.498], [6.548, 5.722, 9.067], [6.87, 2.685, 3.714], [0.731, 3.773, 8.212], [2.35, 10.51, 7.125], [0.932, 6.344, 1.94], [4.236, 10.071, 5.298], [10.765, 8.256, 0.258], [10.408, 0.324, 6.423], [6.356, 6.635, 6.295], [9.391, 2.539, 8.222], [9.157, 7.217, 4.971], [4.368, 1.235, 4.437]], "Ta": [[1.173, 4.998, 6.768], [4.037, 1.348, 8.878], [8.861, 6.039, 3.59], [8.48, 1.481, 3.722], [3.7, 9.377, 1.369], [10.735, 6.444, 0.709], [11.13, 10.059, 1.007], [5.695, 9.374, 9.506], [1.215, 10.044, 8.614], [8.166, 1.864, 9.488], [7.309, 5.565, 7.389], [3.529, 5.209, 4.769], [0.371, 3.379, 3.939], [2.733, 6.021, 1.391], [3.328, 1.509, 2.568], [5.665, 4.389, 10.172], [3.298, 7.067, 9.019], [7.338, 10.642, 0.921], [10.2, 2.994, 0.769], [11.05, 10.757, 4.616], [2.973, 0.489, 5.783], [10.03, 7.911, 6.637], [1.314, 1.139, 10.621], [5.619, 10.552, 3.865]]}}, "run_times": ["melt and quench on the learned potential PET-MAD-S 1.6 (with VASP's single points, to correct its pressure), 6 runs (102 atoms): 7,926 to 8,830 s each on 4 vCPUs (AMD EPYC).", "r²SCAN+rVV10 relaxation in VASP, 6 runs (102 atoms): 422 to 2,785 s each on 16 vCPUs (AMD EPYC, Intel Xeon).", "r²SCAN response to a field in VASP, 4 runs (102 atoms): 1,777 to 3,936 s each on 16 vCPUs (AMD EPYC, Intel Xeon).", "r²SCAN+rVV10 force constants in VASP, 4 runs (102 atoms): 563 to 966 s each on 16 vCPUs (AMD EPYC).", "r²SCAN+rVV10 elastic constants in VASP, 6 runs (102 atoms): 914 to 1,837 s each on 16 vCPUs (AMD EPYC).", "HSE06 levels in VASP, 4 runs (102 atoms): 333 to 420 s each on 16 vCPUs (AMD EPYC).", "r²SCAN optical spectrum in VASP, 4 runs (102 atoms): 875 to 1,148 s each on 16 vCPUs (AMD EPYC)."]}